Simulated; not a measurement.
{"formula": "CoNi2Ir", "space_group": "I-4m2", "property": "relaxed structure and formation energy", "method": {"name": "r²SCAN", "program": "dft", "known_error": "On magnetic metals in our tests, it missed measured formation enthalpies by 0.08 eV per atom and volumes by 2% on average. Its competing phases and elements may have used any of our builds. Put on one zero, their energies agreed within 0.13 meV per atom in nine of ten, but about one magnetic run in fifty ended in another state."}, "notes": ["A learned potential took the relaxation's first steps, and DFT finished it. No distortion of lower symmetry was looked for, except any that an order of spins or orbitals brings, so the crystal may be unstable against one.", "The values with spin–orbit coupling rest on a further run, with no atom moved and the spins started along c. All the others leave it out.", "The hull is built from a list of measured and predicted phases of these elements, in the same method. Most of those were relaxed by a learned potential and then loosely by DFT, which in a few left the potential's cell as it was.", "In our tests the cohesive energies of 22 transition metals missed by 0.4 eV per atom on average, and a compound carries its elements' errors in proportion.", "The states at the Fermi level are averaged over about 0.1 eV.", "A label such as Ni1 counts that element's sites, in the structure's order.", "The formation energy is relative to ferromagnetic fcc Co (lower in r²SCAN than its usual form), ferromagnetic fcc Ni and fcc Ir.", "Our list of phases has no other structure of this formula, so none was compared.", "r²SCAN puts the magnetic metals Cr, Fe and Co too low in energy beside many of their compounds, so one that has been made can seem unstable, most of all where that element is among its competing phases. In our tests, the formation energies of CoSb, Co₂P, Zr₂Co, HfCo₂, FeGe, FeSi and Cr₃Si lay about 0.1 to 0.2 eV per atom above measured ones, but those of Pt's alloys with Cr or Fe (CrPt₃, FePt, FePt₃ and Fe₃Pt) lay about as far below.", "The magnetic orders were compared without spin–orbit coupling, which is strong on Ir, and can change which is lowest.", "r²SCAN can give a metal moments that are too large, or that the real one lacks, and can choose the wrong order."], "structure": {"cell": {"a": 3.671, "c": 6.991}, "sites": [["Co", "2a", 0, 0, 0], ["Ni", "2b", 0, 0, 0.5], ["Ni", "2c", 0, 0.5, 0.25], ["Ir", "2d", 0, 0.5, 0.75]], "relaxed_in": "r²SCAN", "before_relaxation": {"source": "a calculated one from the Alexandria database", "space_group": "I-4m2", "cell": {"a": 3.634, "c": 7.207}, "sites": [["Co", "2a", 0, 0, 0], ["Ni", "2b", 0, 0, 0.5], ["Ni", "2c", 0, 0.5, 0.25], ["Ir", "2d", 0, 0.5, 0.75]]}}, "values": {"formation_energy_eV_per_atom": -0.008, "energy_above_hull_meV_per_atom": 14, "cohesive_energy_eV_per_atom": 5.3, "band_gap_eV": 0.0, "states_at_fermi_level_per_eV_per_atom": 0.83, "unenhanced_sommerfeld_coefficient_mJ_per_K2_per_mol_of_atoms": 1.96, "density_g_per_cm3": 12.99, "volume_Å3_per_atom": 11.77, "magnetic_order": "ferromagnetic", "kind_of_order_is_decided_in_this_method": true, "net_moment_μB_per_formula_unit": 4.49, "formation_energy_with_spin_orbit_eV_per_atom": -0.012, "band_gap_with_spin_orbit_eV": 0.0, "states_at_fermi_level_with_spin_orbit_per_eV_per_atom": 0.79, "dimensions_of_bonding": 3, "is_polar": false, "nearest_neighbours_Å": {"Co–Ir": 2.53, "Co–Ni": 2.53, "Ni–Ni": 2.53}, "neighbours": {"Co": "8 Ni (4 at 2.53 and 4 at 2.60 Å) and 4 Ir at 2.53 Å [cuboctahedron]", "Ni1": "4 Ni at 2.53 Å, 4 Ir at 2.53 Å and 4 Co at 2.60 Å [cuboctahedron]", "Ni2": "4 Co at 2.53 Å, 4 Ni at 2.53 Å and 4 Ir at 2.60 Å [cuboctahedron]", "Ir": "4 Co at 2.53 Å and 8 Ni (4 at 2.53 and 4 at 2.60 Å) [cuboctahedron]"}, "shortest_distances_of_other_pairs_Å": {"Co–Co": 3.67, "Ir–Ir": 3.67}, "lowest_mixture_of_other_formulas": [{"formula": "CoNi", "space_group": "Pmma", "share_of_atoms": 0.5, "formation_energy_eV_per_atom": -0.024, "structure_is_from": "our own calculations"}, {"formula": "NiIr", "space_group": "I4_1/amd", "share_of_atoms": 0.5, "formation_energy_eV_per_atom": -0.021, "structure_is_from": "Alexandria"}], "energy_above_that_mixture_meV_per_atom": 14}, "run_times": {"relaxation_and_ground_state": ["The learned potential PET-OMat, first guess at the structure, which DFT may not use (4 atoms): 8 s on 4 vCPUs (AMD EPYC).", "r²SCAN single point, 16 runs: from 7 s (4 atoms, 800 k-points, light settings) to 80 s (8 atoms, 400 k-points, spin-polarised, light settings) on 4 vCPUs (Intel Xeon), summing to 7.2 min.", "r²SCAN single point, 15 runs (8 atoms, spin-polarised): from 8 s (500 k-points, light settings) to 36 s (1,024 k-points) on 16 vCPUs (Intel Xeon), summing to 4.7 min.", "r²SCAN relaxation (4 atoms, 800 k-points, spin-polarised, 5 steps): 24 s on 4 vCPUs (Intel Xeon).", "r²SCAN relaxation, 4 runs (spin-polarised, 5 steps): from 22 s (8 atoms, 400 k-points) to 31 s (4 atoms, 4,500 k-points) on 16 vCPUs (Intel Xeon), summing to 1.7 min.", "r²SCAN single point with band energies (4 atoms, 4,500 k-points, bands at 392 k-points, spin-polarised): 44 s on 16 vCPUs (Intel Xeon).", "r²SCAN single point with density of states (4 atoms, 3,456 k-points, spin-polarised): 23 s on 16 vCPUs (Intel Xeon).", "r²SCAN+SOC single point with density of states (4 atoms, 3,456 k-points): 43 s on 16 vCPUs (Intel Xeon).", "Together these used 2.7 vCPU-hours."]}}